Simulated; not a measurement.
{"formula": "YBO3", "space_group": "P-1", "property": "band gap", "method": {"name": "HSE06, without phonons or spin–orbit coupling, but for the values that name the coupling", "program": "dft"}, "notes": ["Coordinates of k are in the reciprocal axes of the conventional cell."], "values": {"band_gap_eV": 7.2, "gap_type": "indirect", "valence_top_at": "Γ", "conduction_bottom_at": "zone-boundary point k = (0.5, 0, −0.5)", "least_direct_gap_eV": 7.3, "least_direct_gap_at": "Γ", "band_gap_with_spin_orbit_eV": 7.2}, "structure": {"cell": {"a": 6.132, "b": 6.361, "c": 6.36, "alpha": 92.44, "beta": 107.81, "gamma": 107.58}, "sites": [["Y", "2i", 0.0507, 0.2699, 0.3399], ["Y", "2i", 0.4412, 0.8182, 0.2215], ["B", "2i", 0.0213, 0.2388, 0.785], ["B", "2i", 0.4828, 0.2788, 0.2664], ["O", "2i", 0.0392, 0.775, 0.027], ["O", "2i", 0.0897, 0.6446, 0.3699], ["O", "2i", 0.1531, 0.1255, 0.7179], ["O", "2i", 0.3693, 0.1282, 0.3852], ["O", "2i", 0.3832, 0.7957, 0.8396], ["O", "2i", 0.4391, 0.474, 0.2573]], "relaxed_in": "r²SCAN", "starting_structure": "a guess, made by putting other elements into another crystal's structure, and relaxing or resizing it with learned potentials"}, "ground_state": {"method": "r²SCAN", "program": "dft", "energy_above_hull_meV_per_atom": 23, "band_gap_eV": 6.0, "magnetic_order": "none"}, "notes_on_the_results": {"notes": ["Spin–orbit coupling doesn't change the gap in r²SCAN on this structure, and so is taken not to change HSE06's.", "The remaining notes are on the crystal's structure and ground state.", "The crystal lies 23 meV per atom above another structure of this formula, one from the Materials Project in space group Cmcm."], "on_the_method": {"known_error": "In our tests on 19 crystals other than halides to which it gave over 6 eV, HSE06 missed the measured gap, mostly an edge of absorption, by 0.65 eV on average, and was usually too narrow."}}, "run_times": {"this_property": ["HSE06 single point with band energies (20 atoms, 3×3×3 k-mesh, bands at 10 k-points): 18 s on 16 vCPUs (AMD EPYC).", "r²SCAN+SOC single point with band energies (20 atoms, 48 k-points, with a search for the band edges over many further k-points): 16 s on 16 vCPUs (AMD EPYC).", "Together these used 9.1 vCPU-minutes.", "Of these, the runs added for a study of the band edges with spin–orbit coupling (methods run: r²SCAN+SOC) used 4.3 vCPU-minutes.", "A calculation may also rest on runs that weren't added for it."]}}